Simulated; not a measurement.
{"series": "Exchange of EtCp in Ru(EtCp)2 with a co-reactant, in the gas", "what_changes": "the co-reactant", "about": "These values are gathered from the members' own records, and the series may have further members that aren't given here. A pair of members is compared in the methods that have both. The methods disagree on it if two put it in opposite orders, each by more than any stated margin, and it's otherwise too close to tell if one is within that margin. Signs are counted likewise. A percentage is null where the mean size is within the margin. Agreement between methods doesn't show that they're right.", "quantities": [{"quantity": "the reaction's enthalpy at 298 K, in kJ/mol", "methods_and_checks": ["Single points, in Gaussian bases, on PBE0-D3(BJ) structures, with shared vibrational and spin–orbit terms. CCSD(T) is in a triple-zeta basis, with MP2's correction to quadruple zeta. A member may never have been made. The check that follows covers only the members that are marked as within it. On 30 measured exchange enthalpies (nearly all the mean, per ligand, of replacing all of a centre's halides, methyls or hydrides with HF or water), ωB97M-V is off by a mean of 5 kJ/mol (11%), and passes the marks that were set beforehand."], "members": [{"member": "H2, which leaves H on the centre and gives H–EtCp", "note": "The reaction energy by ωB97M(2) lies 35 kJ/mol outside the range of ωB97M-V, PBE0-D3(BJ) and r²SCAN-D4. Either side may be wrong, as where one determinant describes a species badly.", "ωB97M-V": 356.0, "PBE0-D3(BJ)": 354.1, "r²SCAN-D4": 353.2, "ωB97M(2)": 391.2, "CCSD(T)": 374.3}, {"member": "HF, which leaves F on the centre and gives H–EtCp", "ωB97M-V": 248.4, "PBE0-D3(BJ)": 250.5, "r²SCAN-D4": 229.4, "ωB97M(2)": 276.3, "CCSD(T)": 266.5}, {"member": "NH3, which leaves NH2 on the centre and gives H–EtCp", "ωB97M-V": 299.2, "PBE0-D3(BJ)": 294.6, "r²SCAN-D4": 282.9, "ωB97M(2)": 324.0, "CCSD(T)": 308.0}, {"member": "H2O, which leaves OH on the centre and gives H–EtCp", "ωB97M-V": 271.2, "PBE0-D3(BJ)": 269.7, "r²SCAN-D4": 250.9, "ωB97M(2)": 295.1, "CCSD(T)": 283.3}], "agreement": {"margin": 4.0, "all methods": {"on_each_member's_sign": {"agree": 4, "disagree": 0}, "on_each_pair's_order": {"agree": 6, "disagree": 0}}, "PBE0-D3(BJ) against ωB97M-V": {"on_each_member's_sign": {"agree": 4, "disagree": 0}, "on_each_pair's_order": {"agree": 6, "disagree": 0}, "mean_difference": -1.47, "mean_absolute_difference_as_percent_of_the_mean_size": 0.9, "mean_absolute_difference_in_changes_between_members_as_percent_of_their_mean_size": 5.8}, "r²SCAN-D4 against ωB97M-V": {"on_each_member's_sign": {"agree": 4, "disagree": 0}, "on_each_pair's_order": {"agree": 6, "disagree": 0}, "mean_difference": -14.6, "mean_absolute_difference_as_percent_of_the_mean_size": 5.0, "mean_absolute_difference_in_changes_between_members_as_percent_of_their_mean_size": 15.7}, "ωB97M(2) against ωB97M-V": {"on_each_member's_sign": {"agree": 4, "disagree": 0}, "on_each_pair's_order": {"agree": 6, "disagree": 0}, "mean_difference": 28.0, "mean_absolute_difference_as_percent_of_the_mean_size": 9.5, "mean_absolute_difference_in_changes_between_members_as_percent_of_their_mean_size": 10.5}, "CCSD(T) against ωB97M-V": {"on_each_member's_sign": {"agree": 4, "disagree": 0}, "on_each_pair's_order": {"agree": 6, "disagree": 0}, "mean_difference": 14.3, "mean_absolute_difference_as_percent_of_the_mean_size": 4.9, "mean_absolute_difference_in_changes_between_members_as_percent_of_their_mean_size": 9.8}}}, {"quantity": "the saddle point's enthalpy over the separate reactants at 298 K, in kJ/mol", "methods_and_checks": ["Single points, in Gaussian bases, on PBE0-D3(BJ) structures, with shared vibrational and spin–orbit terms. CCSD(T) is in a triple-zeta basis, with MP2's correction to quadruple zeta. A member may never have been made. The check that follows covers only the members that are marked as within it. A check on 9 measured activation energies (of β-hydride elimination from alkyls of B, Al and Ga, and of the decay of SiH4, Si2H6 and GeH4) missed its marks, as only 5 gave a saddle in PBE0. With ωB97M-V added for such saddles, 9 of the same cases give one, and ωB97M-V is off by a mean of 10 kJ/mol (6.3%), and most on Si2H6, whose saddle lies under its products. Its changes between like molecules are 83% off, and too few are clear for a verdict. Any complex of the two reactants isn't calculated here. Where a Lewis acid meets a base such as NH3 or H2O, the barrier from their complex can be higher by 100 kJ/mol or more."], "members": [{"member": "H2, which leaves H on the centre and gives H–EtCp", "note": "In enthalpy the saddle lies below the separate products, so parting those takes more than this barrier. Oxidative addition followed by reductive elimination, a common path on a centre with d electrons to spare, wasn't searched. The reaction energy by ωB97M(2) lies 35 kJ/mol outside the range of ωB97M-V, PBE0-D3(BJ) and r²SCAN-D4. Either side may be wrong, as where one determinant describes a species badly.", "ωB97M-V": 288.4, "PBE0-D3(BJ)": 268.7, "r²SCAN-D4": 258.4, "ωB97M(2)": 296.3, "CCSD(T)": 291.3}, {"member": "HF, which leaves F on the centre and gives H–EtCp", "note": "In enthalpy the saddle lies below the separate products, so parting those takes more than this barrier.", "ωB97M-V": 174.9, "PBE0-D3(BJ)": 165.2, "r²SCAN-D4": 135.5, "ωB97M(2)": 185.0, "CCSD(T)": 187.6}, {"member": "NH3, which leaves NH2 on the centre and gives H–EtCp", "note": "In enthalpy the saddle lies below the separate products, so parting those takes more than this barrier.", "ωB97M-V": 239.1, "PBE0-D3(BJ)": 215.0, "r²SCAN-D4": 190.5, "ωB97M(2)": 235.8, "CCSD(T)": 230.2}, {"member": "H2O, which leaves OH on the centre and gives H–EtCp", "note": "In enthalpy the saddle lies below the separate products, so parting those takes more than this barrier.", "ωB97M-V": 210.7, "PBE0-D3(BJ)": 195.8, "r²SCAN-D4": 167.2, "ωB97M(2)": 212.2, "CCSD(T)": 212.2}], "agreement": {"margin": 4.0, "all methods": {"on_each_member's_sign": {"agree": 4, "disagree": 0}, "on_each_pair's_order": {"agree": 6, "disagree": 0}}, "PBE0-D3(BJ) against ωB97M-V": {"on_each_member's_sign": {"agree": 4, "disagree": 0}, "on_each_pair's_order": {"agree": 6, "disagree": 0}, "mean_difference": -17.1, "mean_absolute_difference_as_percent_of_the_mean_size": 7.5, "mean_absolute_difference_in_changes_between_members_as_percent_of_their_mean_size": 13.0}, "r²SCAN-D4 against ωB97M-V": {"on_each_member's_sign": {"agree": 4, "disagree": 0}, "on_each_pair's_order": {"agree": 6, "disagree": 0}, "mean_difference": -40.4, "mean_absolute_difference_as_percent_of_the_mean_size": 17.7, "mean_absolute_difference_in_changes_between_members_as_percent_of_their_mean_size": 16.2}, "ωB97M(2) against ωB97M-V": {"on_each_member's_sign": {"agree": 4, "disagree": 0}, "on_each_pair's_order": {"agree": 6, "disagree": 0}, "mean_difference": 4.05, "mean_absolute_difference_as_percent_of_the_mean_size": 2.5, "mean_absolute_difference_in_changes_between_members_as_percent_of_their_mean_size": 12.6}, "CCSD(T) against ωB97M-V": {"on_each_member's_sign": {"agree": 4, "disagree": 0}, "on_each_pair's_order": {"agree": 6, "disagree": 0}, "mean_difference": 2.05, "mean_absolute_difference_as_percent_of_the_mean_size": 2.8, "mean_absolute_difference_in_changes_between_members_as_percent_of_their_mean_size": 17.9}}}]}